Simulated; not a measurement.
{"material": "amorphous Ga₀.₅Mg₀.₅O₀.₉₁N₀.₂₃ on 4H-SiC", "family": "amorphous insulators on GaN and silicon carbide", "design": {"channel": "4H-SiC", "host": "Ga", "guest": "Mg", "share": 0.5, "nitrogen": 0.2}, "what": "one periodic stack of amorphous Ga₀.₅Mg₀.₅O₀.₉₁N₀.₂₃ and 4H-SiC(0001), with two interfaces", "formula": "Ga29Mg29C120H24N15O62Si120", "method": "Quenched from the melt with the learned potential PET-MAD, and partly relaxed in r²SCAN with the channel's inner planes held. The barriers use this stack's line-up, HSE06 edges for the channel, and dielectric-dependent PBE0 edges for the vibrating glass. The channel is two mirrored halves, whose backs are capped with hydrogen and face each other across a gap.", "check_against_measurements": {"summary": "Barriers for holes were compared with 18 photoemission values from three groups, mostly of simple oxides on GaN. A change of insulator within one group's values was 0.63 eV off, against 1.03 eV for predicting no change, but among the metal oxides alone it was hardly better than predicting no change. Barriers for electrons failed the same check (1.6 eV off, no better than no change), and oxynitrides, the interface's own dipole and the other properties are unchecked.", "properties": {"barrier for holes": {"bar": "missed, with an error in a change of 0.63 eV, where 0.5 was allowed and predicting no change gives 1.03", "least_change_taken_as_resolved": "0.65 eV"}}, "failed": {"barrier for electrons": "an error in a change of 1.63 eV, against a bar of 0.50 and 1.60 for predicting no change"}}, "known_limit": "Against 12 measured cases on GaN and SiC, ten of this method's conduction edges were within about 0.8 eV, as often high as low. MgO's was about 3 eV too low, and that of an oxide of Al and Ti 1.5 eV too high. So a change in the barrier for electrons between insulators was no better than predicting none.", "caveats": ["By our own rule, a cell is partly crystallised if its cations' strongest Bragg peak is over half a perfect crystal's. Glassy ones have 0.15 to 0.4 of it, and some lie between.", "The hybrid's gaps of these glasses can miss those of real films by about 2 eV either way. Silica's is 9.9 eV against a measured 8.9 (Afanas'ev and Stesmans, 2000), and MgO's barriers on GaN are 2.3 eV for holes and 0.1 for electrons, against a measured 1.2 and 2.8 (Supardan and colleagues, 2019)."], "why_null": "On GaN, this method put the conduction edge about 3 eV too low for MgO, and 1.5 eV too high for an oxide of Al and Ti, so it gives no barrier for electrons for insulators like those.", "quench_ps": 13.8, "partly_crystallised": false, "strongest_bragg_peak_of_the_cations": 0.316, "barriers_ev": {"electrons": null, "holes": 1.595}, "r2scan_gap_at_one_k_point_ev": 1.876, "largest_force_left_ev_angstrom": 0.084, "structure_from_learned_potential": {"lattice_angstrom": [[9.228, 5.328, 0.0], [-9.228, 5.328, 0.0], [0.0, 0.0, 45.626]], "sites_fractional": [["Si", 0.0003, 0.5041, 0.6016], ["Si", 0.1679, 0.8379, 0.6021], ["Si", 0.0012, 0.0029, 0.6007], ["Si", 0.1678, 0.3381, 0.6012], ["Si", 0.3339, 0.6676, 0.5995], ["Si", 0.3319, 0.1702, 0.5995], ["Si", 0.505, 0.5016, 0.6009], ["Si", 0.6676, 0.8356, 0.6012], ["Si", 0.4988, 0.9988, 0.6015], ["Si", 0.6661, 0.3327, 0.5989], ["Si", 0.8336, 0.6689, 0.6015], ["Si", 0.8371, 0.1683, 0.6], ["C", 0.1669, 0.6691, 0.5873], ["C", 0.3348, 0.003, 0.5876], ["C", 0.1665, 0.171, 0.5867], ["C", 0.3357, 0.5005, 0.5872], ["C", 0.5006, 0.835, 0.587], ["C", 0.5007, 0.3346, 0.5862], ["C", 0.6674, 0.6692, 0.5872], ["C", 0.8334, 0.0005, 0.5868], ["C", 0.667, 0.1649, 0.5871], ["C", 0.8334, 0.5006, 0.5869], ["C", 0.001, 0.8355, 0.5871], ["C", 0.0021, 0.3375, 0.5874], ["Si", 0.1661, 0.6671, 0.5458], ["Si", 0.3334, 0.0002, 0.5458], ["Si", 0.1665, 0.1675, 0.5454], ["Si", 0.3336, 0.4998, 0.5456], ["Si", 0.5002, 0.8339, 0.5455], ["Si", 0.5, 0.3338, 0.5451], ["Si", 0.6668, 0.6672, 0.5458], ["Si", 0.833, 0.9995, 0.5455], ["Si", 0.6664, 0.1658, 0.5455], ["Si", 0.8336, 0.5003, 0.5456], ["Si", 0.0001, 0.8335, 0.5459], ["Si", 0.0006, 0.3342, 0.5457], ["C", 0.1667, 0.5, 0.5318], ["C", 0.3333, 0.8333, 0.5318], ["C", 0.1667, 1.0, 0.5318], ["C", 0.3333, 0.3333, 0.5318], ["C", 0.5, 0.6667, 0.5318], ["C", 0.5, 0.1667, 0.5318], ["C", 0.6667, 0.5, 0.5318], ["C", 0.8333, 0.8333, 0.5318], ["C", 0.6667, 1.0, 0.5318], ["C", 0.8333, 0.3333, 0.5318], ["C", 0.0, 0.6667, 0.5318], ["C", 0.0, 0.1667, 0.5318], ["Si", 0.1667, 0.5, 0.4903], ["Si", 0.3333, 0.8333, 0.4903], ["Si", 0.1667, 1.0, 0.4903], ["Si", 0.3333, 0.3333, 0.4903], ["Si", 0.5, 0.6667, 0.4903], ["Si", 0.5, 0.1667, 0.4903], ["Si", 0.6667, 0.5, 0.4903], ["Si", 0.8333, 0.8333, 0.4903], ["Si", 0.6667, 1.0, 0.4903], ["Si", 0.8333, 0.3333, 0.4903], ["Si", 0.0, 0.6667, 0.4903], ["Si", 0.0, 0.1667, 0.4903], ["C", 0.1667, 0.6667, 0.4764], ["C", 0.3333, 0.0, 0.4764], ["C", 0.1667, 0.1667, 0.4764], ["C", 0.3333, 0.5, 0.4764], ["C", 0.5, 0.8333, 0.4764], ["C", 0.5, 0.3333, 0.4764], ["C", 0.6667, 0.6667, 0.4764], ["C", 0.8333, 0.0, 0.4764], ["C", 0.6667, 0.1667, 0.4764], ["C", 0.8333, 0.5, 0.4764], ["C", 0.0, 0.8333, 0.4764], ["C", 0.0, 0.3333, 0.4764], ["Si", 0.1667, 0.6667, 0.4351], ["Si", 0.3333, 0.0, 0.4351], ["Si", 0.1667, 0.1667, 0.4351], ["Si", 0.3333, 0.5, 0.4351], ["Si", 0.5, 0.8333, 0.4351], ["Si", 0.5, 0.3333, 0.4351], ["Si", 0.6667, 0.6667, 0.4351], ["Si", 0.8333, 0.0, 0.4351], ["Si", 0.6667, 0.1667, 0.4351], ["Si", 0.8333, 0.5, 0.4351], ["Si", 0.0, 0.8333, 0.4351], ["Si", 0.0, 0.3333, 0.4351], ["C", 1.0, 0.5, 0.4214], ["C", 0.1667, 0.8333, 0.4214], ["C", 0.0, 0.0, 0.4214], ["C", 0.1667, 0.3333, 0.4214], ["C", 0.3333, 0.6667, 0.4214], ["C", 0.3333, 0.1667, 0.4214], ["C", 0.5, 0.5, 0.4214], ["C", 0.6667, 0.8333, 0.4214], ["C", 0.5, 1.0, 0.4214], ["C", 0.6667, 0.3333, 0.4214], ["C", 0.8333, 0.6667, 0.4214], ["C", 0.8333, 0.1667, 0.4214], ["Si", 1.0, 0.5, 0.3799], ["Si", 0.1667, 0.8333, 0.3799], ["Si", 0.0, 0.0, 0.3799], ["Si", 0.1667, 0.3333, 0.3799], ["Si", 0.3333, 0.6667, 0.3799], ["Si", 0.3333, 0.1667, 0.3799], ["Si", 0.5, 0.5, 0.3799], ["Si", 0.6667, 0.8333, 0.3799], ["Si", 0.5, 1.0, 0.3799], ["Si", 0.6667, 0.3333, 0.3799], ["Si", 0.8333, 0.6667, 0.3799], ["Si", 0.8333, 0.1667, 0.3799], ["C", 0.1667, 0.6667, 0.3661], ["C", 0.3333, 0.0, 0.3661], ["C", 0.1667, 0.1667, 0.3661], ["C", 0.3333, 0.5, 0.3661], ["C", 0.5, 0.8333, 0.3661], ["C", 0.5, 0.3333, 0.3661], ["C", 0.6667, 0.6667, 0.3661], ["C", 0.8333, 0.0, 0.3661], ["C", 0.6667, 0.1667, 0.3661], ["C", 0.8333, 0.5, 0.3661], ["C", 0.0, 0.8333, 0.3661], ["C", 0.0, 0.3333, 0.3661], ["H", 0.1667, 0.6667, 0.3426], ["H", 0.3333, 0.0, 0.3426], ["H", 0.1667, 0.1667, 0.3426], ["H", 0.3333, 0.5, 0.3426], ["H", 0.5, 0.8333, 0.3426], ["H", 0.5, 0.3333, 0.3426], ["H", 0.6667, 0.6667, 0.3426], ["H", 0.8333, 0.0, 0.3426], ["H", 0.6667, 0.1667, 0.3426], ["H", 0.8333, 0.5, 0.3426], ["H", 0.0, 0.8333, 0.3426], ["H", 0.0, 0.3333, 0.3426], ["Si", 0.9998, 0.5003, 0.9998], ["Si", 0.1647, 0.8346, 0.999], ["Si", 0.0001, 0.0049, 0.9995], ["Si", 0.1677, 0.3359, 0.9984], ["Si", 0.3322, 0.6686, 0.0002], ["Si", 0.3339, 0.171, 0.9998], ["Si", 0.5001, 0.5042, 0.9993], ["Si", 0.666, 0.8357, 0.0009], ["Si", 0.4989, 0.0028, 1.0], ["Si", 0.6666, 0.3359, 0.9994], ["Si", 0.8363, 0.6705, 0.9992], ["Si", 0.8335, 0.1704, 0.0001], ["C", 0.166, 0.6681, 0.0135], ["C", 0.332, 0.002, 0.0131], ["C", 0.1667, 0.1694, 0.0134], ["C", 0.3332, 0.5025, 0.0135], ["C", 0.499, 0.8352, 0.0136], ["C", 0.5007, 0.3377, 0.0134], ["C", 0.6678, 0.6692, 0.0132], ["C", 0.8322, 0.0023, 0.0138], ["C", 0.666, 0.1682, 0.0138], ["C", 0.8341, 0.5026, 0.0132], ["C", 0.0008, 0.8376, 0.0134], ["C", 0.001, 0.335, 0.0135], ["Si", 0.1664, 0.6667, 0.055], ["Si", 0.3328, 0.0004, 0.0549], ["Si", 0.1667, 0.1671, 0.0549], ["Si", 0.333, 0.5, 0.0549], ["Si", 0.4997, 0.8336, 0.0553], ["Si", 0.5002, 0.3343, 0.0549], ["Si", 0.6669, 0.6668, 0.055], ["Si", 0.8331, 0.0004, 0.0552], ["Si", 0.6666, 0.167, 0.0551], ["Si", 0.8335, 0.5004, 0.0548], ["Si", 0.0003, 0.8342, 0.0549], ["Si", 0.0005, 0.3337, 0.0549], ["C", 0.1667, 0.5, 0.0689], ["C", 0.3333, 0.8333, 0.0689], ["C", 0.1667, 1.0, 0.0689], ["C", 0.3333, 0.3333, 0.0689], ["C", 0.5, 0.6667, 0.0689], ["C", 0.5, 0.1667, 0.0689], ["C", 0.6667, 0.5, 0.0689], ["C", 0.8333, 0.8333, 0.0689], ["C", 0.6667, 1.0, 0.0689], ["C", 0.8333, 0.3333, 0.0689], ["C", 0.0, 0.6667, 0.0689], ["C", 0.0, 0.1667, 0.0689], ["Si", 0.1667, 0.5, 0.1104], ["Si", 0.3333, 0.8333, 0.1104], ["Si", 0.1667, 1.0, 0.1104], ["Si", 0.3333, 0.3333, 0.1104], ["Si", 0.5, 0.6667, 0.1104], ["Si", 0.5, 0.1667, 0.1104], ["Si", 0.6667, 0.5, 0.1104], ["Si", 0.8333, 0.8333, 0.1104], ["Si", 0.6667, 1.0, 0.1104], ["Si", 0.8333, 0.3333, 0.1104], ["Si", 0.0, 0.6667, 0.1104], ["Si", 0.0, 0.1667, 0.1104], ["C", 0.1667, 0.6667, 0.1242], ["C", 0.3333, 0.0, 0.1242], ["C", 0.1667, 0.1667, 0.1242], ["C", 0.3333, 0.5, 0.1242], ["C", 0.5, 0.8333, 0.1242], ["C", 0.5, 0.3333, 0.1242], ["C", 0.6667, 0.6667, 0.1242], ["C", 0.8333, 0.0, 0.1242], ["C", 0.6667, 0.1667, 0.1242], ["C", 0.8333, 0.5, 0.1242], ["C", 0.0, 0.8333, 0.1242], ["C", 0.0, 0.3333, 0.1242], ["Si", 0.1667, 0.6667, 0.1656], ["Si", 0.3333, 0.0, 0.1656], ["Si", 0.1667, 0.1667, 0.1656], ["Si", 0.3333, 0.5, 0.1656], ["Si", 0.5, 0.8333, 0.1656], ["Si", 0.5, 0.3333, 0.1656], ["Si", 0.6667, 0.6667, 0.1656], ["Si", 0.8333, 0.0, 0.1656], ["Si", 0.6667, 0.1667, 0.1656], ["Si", 0.8333, 0.5, 0.1656], ["Si", 0.0, 0.8333, 0.1656], ["Si", 0.0, 0.3333, 0.1656], ["C", 1.0, 0.5, 0.1792], ["C", 0.1667, 0.8333, 0.1792], ["C", 0.0, 0.0, 0.1792], ["C", 0.1667, 0.3333, 0.1792], ["C", 0.3333, 0.6667, 0.1792], ["C", 0.3333, 0.1667, 0.1792], ["C", 0.5, 0.5, 0.1792], ["C", 0.6667, 0.8333, 0.1792], ["C", 0.5, 1.0, 0.1792], ["C", 0.6667, 0.3333, 0.1792], ["C", 0.8333, 0.6667, 0.1792], ["C", 0.8333, 0.1667, 0.1792], ["Si", 1.0, 0.5, 0.2207], ["Si", 0.1667, 0.8333, 0.2207], ["Si", 0.0, 0.0, 0.2207], ["Si", 0.1667, 0.3333, 0.2207], ["Si", 0.3333, 0.6667, 0.2207], ["Si", 0.3333, 0.1667, 0.2207], ["Si", 0.5, 0.5, 0.2207], ["Si", 0.6667, 0.8333, 0.2207], ["Si", 0.5, 1.0, 0.2207], ["Si", 0.6667, 0.3333, 0.2207], ["Si", 0.8333, 0.6667, 0.2207], ["Si", 0.8333, 0.1667, 0.2207], ["C", 0.1667, 0.6667, 0.2346], ["C", 0.3333, 0.0, 0.2346], ["C", 0.1667, 0.1667, 0.2346], ["C", 0.3333, 0.5, 0.2346], ["C", 0.5, 0.8333, 0.2346], ["C", 0.5, 0.3333, 0.2346], ["C", 0.6667, 0.6667, 0.2346], ["C", 0.8333, 0.0, 0.2346], ["C", 0.6667, 0.1667, 0.2346], ["C", 0.8333, 0.5, 0.2346], ["C", 0.0, 0.8333, 0.2346], ["C", 0.0, 0.3333, 0.2346], ["H", 0.1667, 0.6667, 0.258], ["H", 0.3333, 0.0, 0.258], ["H", 0.1667, 0.1667, 0.258], ["H", 0.3333, 0.5, 0.258], ["H", 0.5, 0.8333, 0.258], ["H", 0.5, 0.3333, 0.258], ["H", 0.6667, 0.6667, 0.258], ["H", 0.8333, 0.0, 0.258], ["H", 0.6667, 0.1667, 0.258], ["H", 0.8333, 0.5, 0.258], ["H", 0.0, 0.8333, 0.258], ["H", 0.0, 0.3333, 0.258], ["O", 0.0333, 0.0714, 0.6926], ["O", 0.1237, 0.613, 0.8483], ["O", 0.3816, 0.851, 0.8618], ["O", 0.6135, 0.4351, 0.6899], ["Mg", 0.3503, 0.6852, 0.8866], ["N", 0.7822, 0.2652, 0.6877], ["Ga", 0.6587, 0.5126, 0.824], ["O", 0.0583, 0.8266, 0.8089], ["O", 0.8497, 0.5164, 0.9107], ["O", 0.8446, 0.0525, 0.9137], ["O", 0.5349, 0.1681, 0.8554], ["Mg", 0.6502, 0.3275, 0.8877], ["O", 0.6483, 0.3112, 0.6352], ["Mg", 0.8359, 0.8401, 0.9443], ["O", 0.9996, 0.4976, 0.9634], ["O", 0.9975, 0.1641, 0.8508], ["O", 0.6741, 0.6532, 0.7999], ["Mg", 0.2066, 0.8457, 0.8782], ["Mg", 0.8579, 0.9398, 0.6657], ["Mg", 0.2685, 0.3733, 0.7772], ["O", 0.2897, 0.8511, 0.699], ["Ga", 0.134, 0.6735, 0.7153], ["O", 0.859, 0.3795, 0.7517], ["O", 0.1717, 0.3515, 0.6386], ["N", 0.4322, 0.6589, 0.6874], ["O", 0.8498, 0.6841, 0.9635], ["O", 0.6665, 0.3281, 0.9641], ["N", 0.4438, 0.315, 0.907], ["O", 0.1602, 0.8215, 0.9634], ["Mg", 0.1641, 0.5009, 0.9379], ["Ga", 0.677, 0.1667, 0.6544], ["O", 0.6959, 0.0114, 0.8609], ["Ga", 0.6989, 0.1102, 0.7127], ["O", 0.522, 0.8431, 0.9148], ["Mg", 0.4984, 0.175, 0.9409], ["Ga", 0.3573, 0.507, 0.6572], ["O", 0.1567, 0.1773, 0.9144], ["Ga", 0.4502, 0.7251, 0.7706], ["Mg", 0.3792, 0.0278, 0.721], ["O", 0.3382, 0.5219, 0.8571], ["Ga", 0.7249, 0.1944, 0.7675], ["Ga", 0.323, 0.9629, 0.6624], ["O", 0.563, 0.1335, 0.7429], ["O", 0.6291, 0.9424, 0.6918], ["Ga", 0.4997, 0.6806, 0.9425], ["O", 0.3464, 0.6632, 0.6354], ["Ga", 0.9976, 0.6701, 0.8346], ["N", 0.9647, 0.6514, 0.6973], ["Ga", 0.4609, 0.474, 0.8836], ["O", 0.9963, 0.3416, 0.9118], ["Mg", 0.8252, 0.3381, 0.9388], ["O", 0.4931, 0.514, 0.963], ["Ga", 0.8837, 0.1924, 0.8816], ["O", 0.3435, 0.5533, 0.7514], ["Mg", 0.4954, 0.9679, 0.8268], ["O", 0.38, 0.0428, 0.8012], ["Ga", 0.4982, 0.3124, 0.6575], ["Mg", 0.6685, 0.0233, 0.9401], ["O", 0.5629, 0.3267, 0.8089], ["O", 0.959, 0.9148, 0.7456], ["Mg", 0.0032, 0.5023, 0.8856], ["N", 0.6289, 0.7797, 0.7517], ["Ga", 0.1066, 0.097, 0.7294], ["O", 0.3875, 0.5526, 0.913], ["Ga", 0.8141, 0.9601, 0.7603], ["O", 0.345, 0.1835, 0.964], ["Mg", 0.4381, 0.212, 0.7738], ["Ga", 0.8003, 0.6356, 0.8888], ["Mg", 0.5214, 0.0195, 0.8857], ["O", 0.3349, 0.9955, 0.9099], ["O", 0.7043, 0.1364, 0.8053], ["Mg", 0.3235, 0.8448, 0.9392], ["Mg", 0.1648, 0.1763, 0.6607], ["O", 0.4956, 0.0011, 0.9638], ["Ga", 0.001, 0.6842, 0.6561], ["O", 0.1282, 0.7129, 0.7553], ["O", 0.9869, 0.0096, 0.9636], ["N", 0.1684, 0.8393, 0.6394], ["O", 0.7436, 0.7472, 0.9081], ["Ga", 0.2888, 0.51, 0.7125], ["O", 0.6662, 0.8406, 0.6377], ["Ga", 0.4984, 0.8221, 0.659], ["Mg", 0.9383, 0.5619, 0.7713], ["Mg", 0.8865, 0.7912, 0.7867], ["O", 0.8353, 0.1741, 0.9639], ["O", 0.3275, 0.1784, 0.6358], ["O", 0.2603, 0.2259, 0.8135], ["Mg", 0.0799, 0.0318, 0.8278], ["O", 0.6514, 0.1765, 0.9147], ["Mg", 0.4293, 0.316, 0.715], ["Ga", 0.6217, 0.5892, 0.7614], ["O", 0.811, 0.6296, 0.7519], ["Ga", 0.2801, 0.1296, 0.8964], ["O", 0.1756, 0.6693, 0.9108], ["O", 0.1214, 0.2585, 0.7482], ["Ga", 0.6835, 0.609, 0.6642], ["N", 0.5088, 0.4904, 0.6394], ["O", 0.1798, 0.4424, 0.8054], ["O", 0.8861, 0.9711, 0.7988], ["Ga", 0.0116, 0.1755, 0.9386], ["O", 0.0009, 0.5111, 0.6379], ["N", 0.6411, 0.5123, 0.8645], ["Mg", 0.9866, 0.3609, 0.6653], ["O", 0.2891, 0.1259, 0.7395], ["O", 0.9806, 0.7437, 0.8701], ["O", 0.2257, 0.0466, 0.8587], ["Ga", 0.8908, 0.7549, 0.7176], ["Ga", 0.2726, 0.6133, 0.8253], ["O", 0.3043, 0.36, 0.6898], ["O", 0.849, 0.5234, 0.8131], ["Ga", 0.3887, 0.1671, 0.8317], ["Mg", 0.7015, 0.8852, 0.8906], ["O", 0.0067, 0.0238, 0.6358], ["Mg", 0.8215, 0.0677, 0.8263], ["O", 0.6624, 0.8348, 0.9638], ["N", 0.8362, 0.6682, 0.6382], ["N", 0.1706, 0.3369, 0.9607], ["Mg", 0.9969, 0.6567, 0.9418], ["O", 0.4158, 0.1447, 0.6843], ["O", 0.3369, 0.6751, 0.9632], ["N", 0.8232, 0.1219, 0.7435], ["O", 0.84, 0.3301, 0.8644], ["N", 0.7561, 0.7602, 0.6924], ["Ga", 0.3265, 0.3259, 0.9406], ["Ga", 0.9926, 0.3174, 0.735], ["Mg", 0.1834, 0.3313, 0.8387], ["Mg", 0.7915, 0.4399, 0.7077], ["N", 0.0983, 0.4713, 0.7071], ["O", 0.4811, 0.4022, 0.755], ["N", 0.3844, 0.7783, 0.8017], ["Mg", 0.2367, 0.8488, 0.7876], ["Ga", 0.6029, 0.7676, 0.7098], ["O", 0.8417, 0.1785, 0.6362], ["Mg", 0.7182, 0.2935, 0.8301], ["N", 0.5015, 0.9941, 0.6411]]}, "structure_after_r2scan": {"lattice_angstrom": [[9.228, 5.328, 0.0], [-9.228, 5.328, 0.0], [0.0, 0.0, 45.626]], "sites_fractional": [["Si", 0.999, 0.5015, 0.6016], ["Si", 0.1661, 0.835, 0.6023], ["Si", 0.0007, 0.0019, 0.6002], ["Si", 0.1663, 0.3353, 0.601], ["Si", 0.3328, 0.6646, 0.5995], ["Si", 0.3303, 0.1672, 0.5996], ["Si", 0.5037, 0.4984, 0.601], ["Si", 0.6665, 0.8337, 0.6015], ["Si", 0.4972, 0.9955, 0.6016], ["Si", 0.6644, 0.3295, 0.5991], ["Si", 0.8329, 0.6686, 0.6019], ["Si", 0.8361, 0.1671, 0.5998], ["C", 0.166, 0.6668, 0.5874], ["C", 0.3334, 0.0005, 0.5878], ["C", 0.1661, 0.1693, 0.5865], ["C", 0.3347, 0.4981, 0.5872], ["C", 0.4995, 0.8325, 0.5871], ["C", 0.4996, 0.332, 0.5863], ["C", 0.6663, 0.6673, 0.5875], ["C", 0.8322, 0.999, 0.5868], ["C", 0.6657, 0.1629, 0.5871], ["C", 0.8316, 0.4992, 0.5875], ["C", 0.0002, 0.8338, 0.5871], ["C", 0.0012, 0.3357, 0.5873], ["Si", 0.1661, 0.6666, 0.5458], ["Si", 0.3332, 0.9996, 0.5458], ["Si", 0.1665, 0.1673, 0.5453], ["Si", 0.3335, 0.4992, 0.5456], ["Si", 0.5002, 0.8335, 0.5456], ["Si", 0.4999, 0.3333, 0.5451], ["Si", 0.6667, 0.6669, 0.5459], ["Si", 0.8327, 0.9992, 0.5455], ["Si", 0.666, 0.1653, 0.5455], ["Si", 0.8333, 0.5001, 0.5458], ["Si", 1.0, 0.8331, 0.5459], ["Si", 0.0006, 0.3341, 0.5456], ["C", 0.1667, 0.5, 0.5318], ["C", 0.3333, 0.8333, 0.5318], ["C", 0.1667, 1.0, 0.5318], ["C", 0.3333, 0.3333, 0.5318], ["C", 0.5, 0.6667, 0.5318], ["C", 0.5, 0.1667, 0.5318], ["C", 0.6667, 0.5, 0.5318], ["C", 0.8333, 0.8333, 0.5318], ["C", 0.6667, 1.0, 0.5318], ["C", 0.8333, 0.3333, 0.5318], ["C", 0.0, 0.6667, 0.5318], ["C", 0.0, 0.1667, 0.5318], ["Si", 0.1667, 0.5, 0.4903], ["Si", 0.3333, 0.8333, 0.4903], ["Si", 0.1667, 1.0, 0.4903], ["Si", 0.3333, 0.3333, 0.4903], ["Si", 0.5, 0.6667, 0.4903], ["Si", 0.5, 0.1667, 0.4903], ["Si", 0.6667, 0.5, 0.4903], ["Si", 0.8333, 0.8333, 0.4903], ["Si", 0.6667, 1.0, 0.4903], ["Si", 0.8333, 0.3333, 0.4903], ["Si", 0.0, 0.6667, 0.4903], ["Si", 0.0, 0.1667, 0.4903], ["C", 0.1667, 0.6667, 0.4764], ["C", 0.3333, 0.0, 0.4764], ["C", 0.1667, 0.1667, 0.4764], ["C", 0.3333, 0.5, 0.4764], ["C", 0.5, 0.8333, 0.4764], ["C", 0.5, 0.3333, 0.4764], ["C", 0.6667, 0.6667, 0.4764], ["C", 0.8333, 0.0, 0.4764], ["C", 0.6667, 0.1667, 0.4764], ["C", 0.8333, 0.5, 0.4764], ["C", 0.0, 0.8333, 0.4764], ["C", 0.0, 0.3333, 0.4764], ["Si", 0.1667, 0.6667, 0.4351], ["Si", 0.3333, 0.0, 0.4351], ["Si", 0.1667, 0.1667, 0.4351], ["Si", 0.3333, 0.5, 0.4351], ["Si", 0.5, 0.8333, 0.4351], ["Si", 0.5, 0.3333, 0.4351], ["Si", 0.6667, 0.6667, 0.4351], ["Si", 0.8333, 0.0, 0.4351], ["Si", 0.6667, 0.1667, 0.4351], ["Si", 0.8333, 0.5, 0.4351], ["Si", 0.0, 0.8333, 0.4351], ["Si", 0.0, 0.3333, 0.4351], ["C", 1.0, 0.5, 0.4214], ["C", 0.1667, 0.8333, 0.4214], ["C", 0.0, 0.0, 0.4214], ["C", 0.1667, 0.3333, 0.4214], ["C", 0.3333, 0.6667, 0.4214], ["C", 0.3333, 0.1667, 0.4214], ["C", 0.5, 0.5, 0.4214], ["C", 0.6667, 0.8333, 0.4214], ["C", 0.5, 1.0, 0.4214], ["C", 0.6667, 0.3333, 0.4214], ["C", 0.8333, 0.6667, 0.4214], ["C", 0.8333, 0.1667, 0.4214], ["Si", 1.0, 0.5, 0.3799], ["Si", 0.1667, 0.8333, 0.3799], ["Si", 0.0, 0.0, 0.3799], ["Si", 0.1667, 0.3333, 0.3799], ["Si", 0.3333, 0.6667, 0.3799], ["Si", 0.3333, 0.1667, 0.3799], ["Si", 0.5, 0.5, 0.3799], ["Si", 0.6667, 0.8333, 0.3799], ["Si", 0.5, 1.0, 0.3799], ["Si", 0.6667, 0.3333, 0.3799], ["Si", 0.8333, 0.6667, 0.3799], ["Si", 0.8333, 0.1667, 0.3799], ["C", 0.1667, 0.6667, 0.3661], ["C", 0.3333, 0.0, 0.3661], ["C", 0.1667, 0.1667, 0.3661], ["C", 0.3333, 0.5, 0.3661], ["C", 0.5, 0.8333, 0.3661], ["C", 0.5, 0.3333, 0.3661], ["C", 0.6667, 0.6667, 0.3661], ["C", 0.8333, 0.0, 0.3661], ["C", 0.6667, 0.1667, 0.3661], ["C", 0.8333, 0.5, 0.3661], ["C", 0.0, 0.8333, 0.3661], ["C", 0.0, 0.3333, 0.3661], ["H", 0.1667, 0.6667, 0.3426], ["H", 0.3333, 0.0, 0.3426], ["H", 0.1667, 0.1667, 0.3426], ["H", 0.3333, 0.5, 0.3426], ["H", 0.5, 0.8333, 0.3426], ["H", 0.5, 0.3333, 0.3426], ["H", 0.6667, 0.6667, 0.3426], ["H", 0.8333, 0.0, 0.3426], ["H", 0.6667, 0.1667, 0.3426], ["H", 0.8333, 0.5, 0.3426], ["H", 0.0, 0.8333, 0.3426], ["H", 0.0, 0.3333, 0.3426], ["Si", 0.9995, 0.4974, 1.0], ["Si", 0.1646, 0.8317, 0.9991], ["Si", 0.0002, 0.002, 0.9999], ["Si", 0.1677, 0.3325, 0.9986], ["Si", 0.3323, 0.6657, 0.0004], ["Si", 0.3338, 0.1677, 0.0001], ["Si", 0.5001, 0.5009, 0.9997], ["Si", 0.6661, 0.833, 0.0011], ["Si", 0.4988, 0.0, 0.0002], ["Si", 0.6664, 0.3332, 0.9994], ["Si", 0.8361, 0.6682, 0.9993], ["Si", 0.8333, 0.1676, 0.0003], ["C", 0.166, 0.6655, 0.0135], ["C", 0.332, 0.9992, 0.0132], ["C", 0.167, 0.1668, 0.0135], ["C", 0.3332, 0.5, 0.0135], ["C", 0.4992, 0.8329, 0.0136], ["C", 0.5007, 0.335, 0.0135], ["C", 0.6678, 0.6668, 0.0133], ["C", 0.8323, 0.0, 0.0138], ["C", 0.666, 0.166, 0.0138], ["C", 0.8339, 0.5003, 0.0132], ["C", 0.0008, 0.8352, 0.0135], ["C", 0.001, 0.3325, 0.0135], ["Si", 0.1664, 0.6662, 0.055], ["Si", 0.3327, 0.9998, 0.0548], ["Si", 0.1667, 0.1666, 0.0549], ["Si", 0.3328, 0.4995, 0.0549], ["Si", 0.4998, 0.8332, 0.0552], ["Si", 0.5002, 0.3339, 0.0549], ["Si", 0.6669, 0.6664, 0.055], ["Si", 0.833, 0.9999, 0.0552], ["Si", 0.6665, 0.1665, 0.055], ["Si", 0.8334, 0.5, 0.0548], ["Si", 0.0004, 0.8339, 0.0548], ["Si", 0.0004, 0.3332, 0.0549], ["C", 0.1667, 0.5, 0.0689], ["C", 0.3333, 0.8333, 0.0689], ["C", 0.1667, 1.0, 0.0689], ["C", 0.3333, 0.3333, 0.0689], ["C", 0.5, 0.6667, 0.0689], ["C", 0.5, 0.1667, 0.0689], ["C", 0.6667, 0.5, 0.0689], ["C", 0.8333, 0.8333, 0.0689], ["C", 0.6667, 1.0, 0.0689], ["C", 0.8333, 0.3333, 0.0689], ["C", 0.0, 0.6667, 0.0689], ["C", 0.0, 0.1667, 0.0689], ["Si", 0.1667, 0.5, 0.1104], ["Si", 0.3333, 0.8333, 0.1104], ["Si", 0.1667, 1.0, 0.1104], ["Si", 0.3333, 0.3333, 0.1104], ["Si", 0.5, 0.6667, 0.1104], ["Si", 0.5, 0.1667, 0.1104], ["Si", 0.6667, 0.5, 0.1104], ["Si", 0.8333, 0.8333, 0.1104], ["Si", 0.6667, 1.0, 0.1104], ["Si", 0.8333, 0.3333, 0.1104], ["Si", 0.0, 0.6667, 0.1104], ["Si", 0.0, 0.1667, 0.1104], ["C", 0.1667, 0.6667, 0.1242], ["C", 0.3333, 0.0, 0.1242], ["C", 0.1667, 0.1667, 0.1242], ["C", 0.3333, 0.5, 0.1242], ["C", 0.5, 0.8333, 0.1242], ["C", 0.5, 0.3333, 0.1242], ["C", 0.6667, 0.6667, 0.1242], ["C", 0.8333, 0.0, 0.1242], ["C", 0.6667, 0.1667, 0.1242], ["C", 0.8333, 0.5, 0.1242], ["C", 0.0, 0.8333, 0.1242], ["C", 0.0, 0.3333, 0.1242], ["Si", 0.1667, 0.6667, 0.1656], ["Si", 0.3333, 0.0, 0.1656], ["Si", 0.1667, 0.1667, 0.1656], ["Si", 0.3333, 0.5, 0.1656], ["Si", 0.5, 0.8333, 0.1656], ["Si", 0.5, 0.3333, 0.1656], ["Si", 0.6667, 0.6667, 0.1656], ["Si", 0.8333, 0.0, 0.1656], ["Si", 0.6667, 0.1667, 0.1656], ["Si", 0.8333, 0.5, 0.1656], ["Si", 0.0, 0.8333, 0.1656], ["Si", 0.0, 0.3333, 0.1656], ["C", 1.0, 0.5, 0.1792], ["C", 0.1667, 0.8333, 0.1792], ["C", 0.0, 0.0, 0.1792], ["C", 0.1667, 0.3333, 0.1792], ["C", 0.3333, 0.6667, 0.1792], ["C", 0.3333, 0.1667, 0.1792], ["C", 0.5, 0.5, 0.1792], ["C", 0.6667, 0.8333, 0.1792], ["C", 0.5, 1.0, 0.1792], ["C", 0.6667, 0.3333, 0.1792], ["C", 0.8333, 0.6667, 0.1792], ["C", 0.8333, 0.1667, 0.1792], ["Si", 1.0, 0.5, 0.2207], ["Si", 0.1667, 0.8333, 0.2207], ["Si", 0.0, 0.0, 0.2207], ["Si", 0.1667, 0.3333, 0.2207], ["Si", 0.3333, 0.6667, 0.2207], ["Si", 0.3333, 0.1667, 0.2207], ["Si", 0.5, 0.5, 0.2207], ["Si", 0.6667, 0.8333, 0.2207], ["Si", 0.5, 1.0, 0.2207], ["Si", 0.6667, 0.3333, 0.2207], ["Si", 0.8333, 0.6667, 0.2207], ["Si", 0.8333, 0.1667, 0.2207], ["C", 0.1667, 0.6667, 0.2346], ["C", 0.3333, 0.0, 0.2346], ["C", 0.1667, 0.1667, 0.2346], ["C", 0.3333, 0.5, 0.2346], ["C", 0.5, 0.8333, 0.2346], ["C", 0.5, 0.3333, 0.2346], ["C", 0.6667, 0.6667, 0.2346], ["C", 0.8333, 0.0, 0.2346], ["C", 0.6667, 0.1667, 0.2346], ["C", 0.8333, 0.5, 0.2346], ["C", 0.0, 0.8333, 0.2346], ["C", 0.0, 0.3333, 0.2346], ["H", 0.1667, 0.6667, 0.258], ["H", 0.3333, 0.0, 0.258], ["H", 0.1667, 0.1667, 0.258], ["H", 0.3333, 0.5, 0.258], ["H", 0.5, 0.8333, 0.258], ["H", 0.5, 0.3333, 0.258], ["H", 0.6667, 0.6667, 0.258], ["H", 0.8333, 0.0, 0.258], ["H", 0.6667, 0.1667, 0.258], ["H", 0.8333, 0.5, 0.258], ["H", 0.0, 0.8333, 0.258], ["H", 0.0, 0.3333, 0.258], ["O", 0.0349, 0.0462, 0.6922], ["O", 0.1195, 0.6006, 0.8485], ["O", 0.3801, 0.8374, 0.8619], ["O", 0.609, 0.4226, 0.69], ["Mg", 0.3506, 0.6747, 0.8874], ["N", 0.7784, 0.2527, 0.6879], ["Ga", 0.6531, 0.4984, 0.8245], ["O", 0.0524, 0.8126, 0.8092], ["O", 0.8491, 0.5075, 0.9112], ["O", 0.8427, 0.0414, 0.9143], ["O", 0.5304, 0.1538, 0.8555], ["Mg", 0.6468, 0.3153, 0.8878], ["O", 0.6449, 0.3051, 0.6356], ["Mg", 0.8366, 0.8374, 0.9442], ["O", 0.9989, 0.4922, 0.9635], ["O", 0.9946, 0.1523, 0.8511], ["O", 0.6647, 0.638, 0.8004], ["Mg", 0.2046, 0.8315, 0.8785], ["Mg", 0.8651, 0.9053, 0.6636], ["Mg", 0.2618, 0.3565, 0.7774], ["O", 0.2806, 0.8376, 0.6992], ["Ga", 0.1273, 0.6589, 0.7154], ["O", 0.8555, 0.3662, 0.7523], ["O", 0.1693, 0.3469, 0.6385], ["N", 0.4244, 0.6443, 0.6876], ["O", 0.849, 0.6811, 0.9636], ["O", 0.6657, 0.3235, 0.9641], ["N", 0.4417, 0.3033, 0.9074], ["O", 0.1596, 0.8156, 0.9635], ["Mg", 0.1624, 0.4942, 0.9386], ["Ga", 0.6743, 0.1597, 0.6543], ["O", 0.6957, 0.0028, 0.8616], ["Ga", 0.6937, 0.0981, 0.7128], ["O", 0.5202, 0.8345, 0.915], ["Mg", 0.4984, 0.1687, 0.9414], ["Ga", 0.3531, 0.4985, 0.6569], ["O", 0.1553, 0.167, 0.9146], ["Ga", 0.4417, 0.7092, 0.7708], ["Mg", 0.376, 0.0139, 0.7212], ["O", 0.3366, 0.5104, 0.8577], ["Ga", 0.7209, 0.1813, 0.7677], ["Ga", 0.3207, 0.9525, 0.6628], ["O", 0.5581, 0.1234, 0.7436], ["O", 0.6001, 0.924, 0.6949], ["Ga", 0.4993, 0.6723, 0.9433], ["O", 0.3461, 0.6585, 0.6355], ["Ga", 0.993, 0.6573, 0.835], ["N", 0.958, 0.6388, 0.6974], ["Ga", 0.4602, 0.4631, 0.8843], ["O", 0.9946, 0.3312, 0.9119], ["Mg", 0.8241, 0.3308, 0.9395], ["O", 0.4935, 0.5084, 0.9634], ["Ga", 0.8781, 0.1803, 0.8821], ["O", 0.3351, 0.5376, 0.7516], ["Mg", 0.4905, 0.9554, 0.8268], ["O", 0.3736, 0.0278, 0.8013], ["Ga", 0.4927, 0.303, 0.6575], ["Mg", 0.6679, 0.0152, 0.9408], ["O", 0.5571, 0.3126, 0.8093], ["O", 0.9526, 0.9005, 0.7461], ["Mg", 0.0002, 0.4909, 0.886], ["N", 0.6213, 0.7643, 0.7521], ["Ga", 0.1024, 0.0803, 0.7295], ["O", 0.39, 0.5441, 0.9134], ["Ga", 0.8069, 0.9446, 0.7604], ["O", 0.3443, 0.1771, 0.9642], ["Mg", 0.4351, 0.1975, 0.7738], ["Ga", 0.7977, 0.6242, 0.8893], ["Mg", 0.5188, 0.0073, 0.8861], ["O", 0.3325, 0.9834, 0.9099], ["O", 0.7003, 0.1237, 0.8055], ["Mg", 0.3234, 0.8372, 0.9399], ["Mg", 0.1611, 0.168, 0.6607], ["O", 0.495, 0.996, 0.9639], ["Ga", 0.999, 0.6777, 0.6564], ["O", 0.1221, 0.6967, 0.7556], ["O", 0.9872, 0.0054, 0.9639], ["N", 0.1653, 0.8343, 0.6398], ["O", 0.7426, 0.7378, 0.9082], ["Ga", 0.282, 0.4934, 0.7125], ["O", 0.6652, 0.8369, 0.6381], ["Ga", 0.4959, 0.8138, 0.6593], ["Mg", 0.9314, 0.5485, 0.7717], ["Mg", 0.8787, 0.777, 0.7875], ["O", 0.8348, 0.1694, 0.964], ["O", 0.3244, 0.1746, 0.6358], ["O", 0.2553, 0.2125, 0.8137], ["Mg", 0.0767, 0.0209, 0.8285], ["O", 0.6503, 0.1667, 0.9148], ["Mg", 0.4234, 0.2995, 0.715], ["Ga", 0.6152, 0.5752, 0.7618], ["O", 0.8048, 0.6165, 0.7526], ["Ga", 0.2777, 0.1178, 0.8967], ["O", 0.175, 0.6589, 0.9109], ["O", 0.1163, 0.2436, 0.7475], ["Ga", 0.6772, 0.5973, 0.6646], ["N", 0.5066, 0.4836, 0.6396], ["O", 0.1795, 0.4307, 0.806], ["O", 0.878, 0.9564, 0.7991], ["Ga", 0.0117, 0.1694, 0.9389], ["O", 0.997, 0.5068, 0.638], ["N", 0.6387, 0.4997, 0.865], ["Mg", 0.9823, 0.3522, 0.6644], ["O", 0.2845, 0.1109, 0.7398], ["O", 0.9777, 0.7326, 0.8703], ["O", 0.2228, 0.034, 0.8589], ["Ga", 0.8837, 0.7409, 0.7182], ["Ga", 0.2706, 0.6018, 0.8261], ["O", 0.2993, 0.3459, 0.6898], ["O", 0.8431, 0.5117, 0.8136], ["Ga", 0.3836, 0.1524, 0.8317], ["Mg", 0.6991, 0.8751, 0.8912], ["O", 0.0068, 0.0225, 0.6351], ["Mg", 0.8186, 0.057, 0.8266], ["O", 0.6622, 0.83, 0.9638], ["N", 0.8372, 0.6769, 0.6393], ["N", 0.1704, 0.3308, 0.9608], ["Mg", 0.9945, 0.6505, 0.9425], ["O", 0.4132, 0.1334, 0.6847], ["O", 0.3367, 0.6694, 0.9633], ["N", 0.8169, 0.107, 0.7435], ["O", 0.836, 0.3198, 0.8647], ["N", 0.7465, 0.7454, 0.6935], ["Ga", 0.3245, 0.3169, 0.9408], ["Ga", 0.9866, 0.3034, 0.7349], ["Mg", 0.1811, 0.319, 0.8392], ["Mg", 0.7865, 0.427, 0.7075], ["N", 0.0919, 0.4565, 0.7071], ["O", 0.4757, 0.3882, 0.755], ["N", 0.3799, 0.7655, 0.802], ["Mg", 0.2305, 0.8335, 0.7879], ["Ga", 0.5937, 0.7549, 0.7103], ["O", 0.8409, 0.1798, 0.6358], ["Mg", 0.7125, 0.2797, 0.8306], ["N", 0.4994, 0.9874, 0.6414]]}, "definitions": "The barrier for holes is the channel's valence edge less the insulator's, and that for electrons is the insulator's conduction edge less the channel's. By our own rule, the glass's valence edge passes over one filled level for every 20 anions, which in oxides usually puts it 0.2 to 0.7 eV under the highest, and with nitrogen can put it further. Its conduction edge passes over up to as many empty levels that are spread over fewer than ten atoms.", "run_times": ["r²SCAN and HSE06 on the channel's crystal (8 atoms): 8 s on 16 vCPUs (Intel Xeon).", "melt, quench and vibrations of the glass with PET-MAD, 6 runs (128 atoms): 1,529 to 3,275 s each on 4 vCPUs (AMD EPYC, Intel Xeon).", "r²SCAN relaxation of the glass in the DFT code, 6 runs (128 atoms): 129 to 700 s each on 16 vCPUs (AMD EPYC, Intel Xeon).", "levels of the glass in the DFT code, once with HSE06 and twice with dielectric-dependent PBE0, 6 runs (128 atoms): 369 to 1,504 s each on 16 vCPUs (AMD EPYC, Intel Xeon).", "melt and quench of the insulator on the channel with PET-MAD, 10 runs (303 atoms): 773 to 2,758 s each on 16 vCPUs (AMD EPYC, Intel Xeon).", "r²SCAN relaxation of the stack in the DFT code, 10 runs (399 atoms): 201 to 541 s each on 16 vCPUs (AMD EPYC, Intel Xeon)."]}